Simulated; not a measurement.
{"step": "Cu(CH3CH(CH3)NC(CH3)NC(CH3)CH3)* → Cu* + CH3CH(CH3)NC(CH3)NC(CH3)CH3*", "face": "Cu(111)", "about": "Part of a network of reactions for the thermal atomic layer deposition of Cu on itself. The slab was cut from the crystal at rev-vdW-DF2's lattice (a = 3.608 Å), and is 6.2 Å thick, with its lowest 50% of atoms held. In rev-vdW-DF2's tests of this slab with Cl, CO and an adatom, a finer k-mesh than the energies' moved an energy of adsorption by up to 0.02 eV (1.4%), a wider cell (where the site was the same) by 0.03 eV (2.2%), and more held layers by 0.04 eV (3.0%), where the percentages are of those energies' mean size.", "method": "Plane-wave PAW DFT in our DFT code. rev-vdW-DF2 made the structures and vibrations, from starts that learned potentials proposed, and r²SCAN+rVV10, optB88-vdW and RPBE are single points on those structures. optB88-vdW is close kin to rev-vdW-DF2, so their agreement shows little, and RPBE has no dispersion, so it binds large fragments too weakly. A star marks what is adsorbed. Each fragment is alone in its cell on a clean face, where a film that grows is crowded and rough. Energies are electronic, with no zero-point energy unless they say so. The slab is Cu100, with its lowest 50 atoms held, in a cell of 1.41 nm² by 25 Å, with a dipole correction. Its k-mesh is 2×2 shifted for structures and 3×3 shifted for energies, which are extrapolated from a Gaussian smearing of 0.2 eV. Each energy had a search for lower electronic states. rev-vdW-DF2's also tested for a magnet, and the other methods have spin only where it found one. Wavenumbers are with the slab held still, so by the reduced mass the stretch of a bond to one of its atoms is too low, by up to about half where that atom is much the lighter. Reactants and products are each at their lowest found, and apart, from runs that aren't among those timed here. Atoms count as bonded within 1.22 times the sum of their covalent radii plus 0.1 Å, and hollows of different stacking aren't told apart.", "search": "The learned potential PET-MAD began 32 scans, and refined the lowest, which it also tried at 24 other places. Another learned potential climbed from 32 copies of the lowest tops. DFT tried 3 of the lowest paths, and a lower one may exist. Moves between sites and conformers are taken to be faster than the step. One calculator jumped between all these structures, which is the likely cause of any warning on its trajectory's energy.", "known_errors": ["Against 15 barriers of small molecules on Ru, Rh, Ir and NiAl, derived from measurements (three are those of functionals that match molecular beams, one of them RPBE), the mean absolute error was 0.41 eV (46% of the mean size) in rev-vdW-DF2, 0.50 (55%) in r²SCAN+rVV10, 0.35 (39%) in optB88-vdW and 0.16 (18%) in RPBE. On average rev-vdW-DF2 put the 7 from the gas 0.56 eV (77%) too low, the 5 splittings on the surface 0.29 eV (31%) too low and the 3 recombinations 0.28 eV (22%) too high. In rev-vdW-DF2, 29 differences between them of over 0.2 eV (0.87 on average) were 58% off, and 86% had the right sign. So rev-vdW-DF2 missed our pass mark (0.2 eV and 25%, with differences under 50% off and 85% right in sign). RPBE met it. Trends between faces are barely tested. No measured case had a halogen, a precursor or a large ligand, or was on Mo or a silicide.", "In all 26 whole reactions that were checked against tabulated enthalpies (of metal halides, carbonyls and RuO₄), all four methods put the way from the gaseous precursor to the film too far uphill, by a mean 1.6 to 1.9 eV a molecule (47% to 57% of the mean size). Their spread doesn't show this error, and how it's shared among the steps is unknown.", "A random 162 steps were searched again on PET-MAD alone, about three times as hard and from another seed. In rev-vdW-DF2 its top was over 0.1 eV lower (about 14% of a typical barrier) in 24, and that much higher in 11. Only 10 of the lower ones were converged saddles that lead to the products, and those were at most 0.5 eV lower.", "As a test of the program alone, VASP made r²SCAN+rVV10 single points on the same structures for 1099 steps of smaller fragments without spin. Its barriers differed from our DFT code's by a mean 0.004 eV (0.6% of their mean size), and by at most 0.03."], "outcome": "The top is a saddle that was converged on DFT's forces, with a negative curvature along its mode. DFT relaxations from its two sides gave the structures before and after it. Those could stop at 0.05 eV/Å, so either may be a shelf and no true minimum.", "top_above_the_reactants_eV": {"rev-vdW-DF2": 1.14, "r²SCAN+rVV10": 0.92, "optB88-vdW": 1.19, "RPBE": 2.33, "range": "1.41 eV, 101% of their mean size (0.27 eV without RPBE)"}, "reaction_energy_eV": {"rev-vdW-DF2": 0.89, "r²SCAN+rVV10": 0.73, "optB88-vdW": 0.95, "RPBE": 1.87, "range": "1.14 eV, 103% of their mean size (0.22 eV without RPBE)", "signs": "agree"}, "rates": {"about": "By transition-state theory, at kT/h over the highest in free energy of the top and the two sides, with no tunnelling, diffusion or count of equivalent paths. Where two fragments meet, a constant is per site, and is to be multiplied by both coverages. The adsorbate's atoms vibrate harmonically on a rigid slab, with imaginary modes and those under 50 cm⁻¹ raised to that, which understates the entropy of what is loosely bound.", "°C": [200, 300, 400], "forward": {"rev-vdW-DF2_zero_point_change_to_the_top_eV": -0.06, "rev-vdW-DF2_prefactor_over_the_top_at_300_°C_per_s": "3.9e+10", "log10_rate_constant_per_s": {"rev-vdW-DF2": [-0.9, 1.1, 2.5], "r²SCAN+rVV10": [1.5, 3.0, 4.1], "optB88-vdW": [-1.4, 0.6, 2.1], "RPBE": [-13.5, -9.4, -6.4], "range": [15.0, 12.4, 10.5], "range_without_RPBE": [2.9, 2.4, 2.0]}}, "backward": {"rev-vdW-DF2_zero_point_change_to_the_top_eV": -0.03, "rev-vdW-DF2_prefactor_over_the_top_at_300_°C_per_s": "1.8e+12", "log10_rate_constant_per_s": {"rev-vdW-DF2": [9.9, 10.3, 10.6], "r²SCAN+rVV10": [10.5, 10.8, 11.0], "optB88-vdW": [9.9, 10.3, 10.6], "RPBE": [7.7, 8.5, 9.1], "range": [2.8, 2.3, 1.9], "range_without_RPBE": [0.6, 0.5, 0.4]}}}, "in_rev-vdW-DF2": {"apart": {"Cu(CH3CH(CH3)NC(CH3)NC(CH3)CH3)*": "Cu to 3 Cu", "Cu*": "Cu to 3 Cu", "CH3CH(CH3)NC(CH3)NC(CH3)CH3*": "C to 1 Cu; N to 2 Cu; N to 1 Cu"}, "along_the_path": {"before": {"eV_against_the_top_on_the_structures_mesh": -0.13, "parting_Cu1–N17_Å": 2.05, "bonded": "Cu to 4 Cu; C to 1 Cu; N to 1 Cu (×2)"}, "top": {"eV_against_the_top_on_the_structures_mesh": 0.0, "parting_Cu1–N17_Å": 2.67, "bonded": "Cu to 3 Cu; C to 1 Cu; N to 2 Cu; N to 1 Cu"}, "after": {"eV_against_the_top_on_the_structures_mesh": -0.18, "parting_Cu1–N17_Å": 4.0, "bonded": "Cu to 3 Cu; C to 1 Cu; N to 2 Cu; N to 1 Cu"}}, "at_the_top": {"bonds_to_the_slab_Å": {"Cu1–Cu(s)": [2.31, 2.4, 2.48], "C6–Cu(s)": [2.07], "N11–Cu(s)": [2.04, 2.27], "N17–Cu(s)": [2.07]}, "own_bonds_Å": {"C2–C6": 1.53, "C6–C7": 1.53, "C6–N11": 1.47, "N11–C12": 1.36, "C12–C13": 1.51, "C12–N17": 1.33, "N17–C18": 1.48, "C18–C20": 1.52, "C18–C24": 1.53}, "bader_charge_e": -0.57, "bader_charges_e": {"Cu1": 0.08, "C2": 0.01, "C6": 0.19, "C7": 0.01, "N11": -1.1, "C12": 0.96, "C13": 0.02, "N17": -1.09, "C18": 0.35, "C20": 0.01, "C24": 0.01}, "work_function_eV": {"clean": 5.04, "with_it": 3.88}, "d_band_centre_of_the_bonded_atoms_when_clean_eV": -2.45, "largest_move_of_a_slab_atom_Å": 0.28, "wavenumbers_cm-1": "28i 48 58 77 87 95 96 119 137 154 182 190 208 211 225 237 260 261 283 307 321 379 414 430 457 485 498 539 648 732 800 862 885 899 906 925 965 987 998 1010 1037 1102 1109 1122 1150 1156 1289 1309 1332 1334 1335 1342 1351 1354 1393 1396 1398 1410 1412 1413 1423 1429 1430 1449 1450 2829 2853 2869 2881 2903 2934 2944 2951 2959 2973 2981 2993 3001 3002 3007 3132", "structure_Å": "Cu1 0.00 0.00 1.82; C2 4.09 3.36 2.68; H3 5.01 2.94 2.22; H4 4.17 3.17 3.77; H5 4.12 4.46 2.56; C6 2.82 2.77 2.08; C7 1.59 3.24 2.84; H8 1.48 4.34 2.77; H9 1.65 3.00 3.92; H10 0.66 2.79 2.45; N11 2.87 1.34 1.79; C12 2.73 0.35 2.71; C13 2.92 0.66 4.18; H14 3.17 1.70 4.35; H15 2.00 0.43 4.75; H16 3.73 0.04 4.59; N17 2.47 -0.89 2.30; C18 2.51 -1.98 3.29; H19 2.32 -1.56 4.29; C20 1.42 -3.01 3.06; H21 1.42 -3.76 3.86; H22 1.57 -3.56 2.11; H23 0.42 -2.54 3.01; C24 3.90 -2.63 3.32; H25 4.70 -1.89 3.46; H26 4.10 -3.15 2.37; H27 3.96 -3.38 4.13; Cu(s) -1.18 1.05 0.02; Cu(s) 0.08 -1.25 -0.12; Cu(s) 1.40 1.06 0.07; Cu(s) 2.66 3.35 0.10; Cu(s) 3.94 1.04 0.08; Cu(s) 2.63 -1.24 0.26"}}, "notes": ["Whatever has over nine atoms other than H is in a wider cell than the rest. Each energy is taken against its own cell's clean slab."], "run_times": ["a search for a fragment's poses with the learned potential PET-MAD (127 atoms): 1,214 s on 16 vCPUs (AMD EPYC).", "a search for a step's saddles with the learned potential PET-MAD (127 atoms): 1,685 s on 16 vCPUs (AMD EPYC).", "rev-vdW-DF2 search for a saddle and its ends in our DFT code, with the learned potential PET-MAD choosing the steps, 2 runs (127 atoms): 1,592 to 2,266 s each on 16 vCPUs (AMD EPYC, Intel Xeon).", "rev-vdW-DF2 relaxation of a slab in our DFT code (100 atoms): 52 s on 16 vCPUs (AMD EPYC).", "rev-vdW-DF2 single point on a slab in our DFT code, with a search for lower electronic states, 3 runs (100 to 127 atoms): 39 to 812 s each on 16 vCPUs (AMD EPYC, Intel Xeon).", "r²SCAN+rVV10 single point on a slab in our DFT code, with a search for lower electronic states, 2 runs (100 to 127 atoms): 264 to 302 s each on 16 vCPUs (AMD EPYC).", "optB88-vdW single point on a slab in our DFT code, with a search for lower electronic states, 2 runs (100 to 127 atoms): 111 to 194 s each on 16 vCPUs (AMD EPYC, Intel Xeon).", "RPBE single point on a slab in our DFT code, with a search for lower electronic states, 2 runs (100 to 127 atoms): 96 to 118 s each on 16 vCPUs (AMD EPYC, Intel Xeon).", "searches for saddles and their ends with a learned potential, and not DFT (127 atoms): 22 s on one shared H100.", "rev-vdW-DF2 force constants of an adsorbate by finite differences in our DFT code, 5 runs (127 atoms): 676 to 3,008 s each on 16 vCPUs (AMD EPYC, Intel Xeon)."]}